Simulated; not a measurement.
{"formula": "K3Ag", "space_group": "Fm-3m", "property": "relaxed structure and formation energy", "method": {"name": "r²SCAN", "program": "dft", "known_error": "On alloys and other crystals with few anions or none in our tests, it missed measured formation enthalpies by 0.05 eV per atom and volumes by 1.5% on average. Its competing phases and elements may have used one too. Put on one zero, their energies agreed within 0.13 meV per atom in nine of ten, but about one magnetic run in fifty ended in another state."}, "notes": ["A learned potential took the relaxation's first steps, and DFT finished it. No distortion of lower symmetry was looked for, except any that an order of spins or orbitals brings, so the crystal may be unstable against one.", "The hull is built from a list of measured and predicted phases of these elements, in the same method. Most of those were relaxed by a learned potential and then loosely by DFT, which in a few left the potential's cell as it was.", "In our tests the cohesive energies of 22 transition metals missed by 0.4 eV per atom on average, and a compound carries its elements' errors in proportion.", "The states at the Fermi level are averaged over about 0.1 eV.", "A label such as K1 counts that element's sites, in the structure's order.", "The formation energy is relative to bcc K and fcc Ag."], "structure": {"cell": {"a": 8.923}, "sites": [["K", "4a", 0, 0, 0], ["K", "8c", 0.25, 0.25, 0.25], ["Ag", "4b", 0.5, 0.5, 0.5]], "relaxed_in": "r²SCAN", "before_relaxation": {"source": "a calculated one from the Materials Cloud three-dimensional crystals database, as copied in the data set Massive Atomic Diversity", "space_group": "Fm-3m", "cell": {"a": 8.796}, "sites": [["K", "4a", 0, 0, 0], ["K", "8c", 0.25, 0.25, 0.25], ["Ag", "4b", 0.5, 0.5, 0.5]]}}, "values": {"formation_energy_eV_per_atom": 0.165, "energy_above_hull_meV_per_atom": 165, "cohesive_energy_eV_per_atom": 1.19, "band_gap_eV": 0.0, "states_at_fermi_level_per_eV_per_atom": 0.41, "unenhanced_sommerfeld_coefficient_mJ_per_K2_per_mol_of_atoms": 0.97, "density_g_per_cm3": 2.1, "volume_Å3_per_atom": 44.41, "magnetic_order": "none", "dimensions_of_bonding": 3, "is_polar": false, "nearest_neighbours_Å": {"K–Ag": 3.86, "K–K": 3.86}, "neighbours": {"K1": "8 K at 3.86 Å [cube]", "K2": "4 Ag at 3.86 Å and 10 K (4 at 3.86 and 6 at 4.46 Å)", "Ag": "8 K at 3.86 Å [cube]"}, "lowest_mixture_of_other_formulas": [{"formula": "K", "share_of_atoms": 0.7}, {"formula": "KAg5", "space_group": "P6/mmm", "share_of_atoms": 0.3, "formation_energy_eV_per_atom": -0.001, "structure_is_by_analogy": true}], "energy_above_that_mixture_meV_per_atom": 165}, "notes_on_the_results": {"notes": ["Another structure of this formula, one from OQMD in space group Cmcm, lies 93 meV per atom below the crystal. That structure has a formation energy of 0.072 eV per atom and 51.6 Å³ per atom, and is listed with 8 atoms in its primitive cell. On its own mesh of k-points, that structure's gap is zero in r²SCAN.", "The relaxed crystal is itself among the listed phases, one built by analogy with a form of Li₃Ag.", "No moments survive from a start with parallel spins."]}, "run_times": {"relaxation_and_ground_state": ["r²SCAN single point, 3 runs (4 atoms): from 4 s (6×6×6 k-mesh, light settings) to 7 s (4×4×4 k-mesh, spin-polarised) on 4 vCPUs (AMD EPYC), summing to 16 s.", "r²SCAN relaxation (4 atoms, 6×6×6 k-mesh, 4 steps): 12 s on 4 vCPUs (AMD EPYC).", "r²SCAN relaxation (4 atoms, 11×11×11 k-mesh, 4 steps): 8 s on 16 vCPUs (AMD EPYC).", "r²SCAN single point with band energies (4 atoms, 7×7×7 k-mesh, bands at 68 k-points): 14 s on 4 vCPUs (AMD EPYC).", "Together these used 4.9 vCPU-minutes."]}}